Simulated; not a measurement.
{"formula": "Sr3Ni4Sn4", "space_group": "I-43m", "property": "magnetic moments under pressure", "method": {"name": "r²SCAN, from cells of slightly less and more volume with the shape and atoms relaxed, at 0 K", "program": "dft", "known_error": "In our tests of r²SCAN on three strongly magnetic metals, the net moment's fall with pressure was within 12% of the measured one in two of them, but three times too small in YFe₂, and in 29 crystals whose d ln m/d ln V was 1 or more, another meta-GGA found no magnetic order in half, and typically differed by a factor of two in the rest."}, "notes": ["The values leave out spin–orbit coupling.", "The remaining notes are on the crystal's structure and ground state.", "r²SCAN can give a metal moments that are too large, or that the real one lacks, and can choose the wrong order."], "values": {"log_moment_slope_with_log_volume": 0.44, "hydrostatic_bulk_modulus_GPa": 70.2}, "structure": {"cell": {"a": 7.899}, "sites": [["Sr", "6b", 0, 0.5, 0.5], ["Ni", "8c", 0.1182, 0.1182, 0.1182], ["Sn", "8c", 0.3039, 0.3039, 0.3039]], "relaxed_in": "r²SCAN", "starting_structure": "a calculated one from the Alexandria database"}, "ground_state": {"method": "r²SCAN", "program": "dft", "energy_above_hull_meV_per_atom": 50, "magnetic_order": "ferromagnetic"}, "notes_on_the_results": {"notes": ["With 2% less and more volume (steps of 0.02 in ln V), and the shape and atoms relaxed, in the same magnetic order, the pressure changes by +1.47 and −1.34 GPa, which is a bulk modulus of 70.2 GPa.", "The integral of the spin density's size, which is 0.24 μB per atom, changes by −0.88% when squeezed and by +0.88% when stretched, so d ln m/d ln V is 0.44. The net moment changes by −0.003 and +0.003 μB per formula unit."]}, "run_times": {"this_property": ["r²SCAN relaxation in a fixed cell, 3 runs (11 atoms, 8×8×8 k-mesh, spin-polarised): from 14 s (1 step) to 31 s (3 steps) on 16 vCPUs (AMD EPYC), summing to 65 s."]}}